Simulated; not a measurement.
{"formula": "GdUTe4", "space_group": "Imm2", "property": "magnetic ground state among collinear orders", "method": {"name": "r²SCAN+rVV10", "program": "dft", "known_error": "On compounds of Ce, Yb and the actinides in our tests, it told rightly whether a magnet has a net moment or is an antiferromagnet in 29 of 41, and gave moments to 30 of 43 that have no magnetic order. Its competing phases and elements may have used any of our builds. Put on one zero, their energies agreed within 0.13 meV per atom in nine of ten, but about one magnetic run in fifty ended in another state."}, "notes": ["The moments are spins alone, and a site's is that within a sphere whose radius is about 0.4 of its atom's shortest bond.", "A label such as Te1 counts that element's sites, in the structure's order.", "The values with spin–orbit coupling rest on a further run, with no atom moved and the spins started along c. All the others leave it out. A small change in an actinide's spin doesn't show that the coupling matters little.", "A partly filled 5f shell has several states in r²SCAN, and a calculation can end in one that is up to 0.1 eV per atom above the lowest, with another gap and another ranking of the magnetic orders. In our tests, r²SCAN's volumes for metals with moments on uranium ran from 4% too small to 7% too large.", "The moments on uranium are the spins alone, without the orbital moment, which opposes the spin and is usually as large or larger. The real moments on uranium, and their order, may be quite different, and in many such metals they vanish.", "DFT can miss strong correlation in the 5f bands of uranium, so the real states at the Fermi level may be quite different.", "r²SCAN+rVV10 can give a metal moments that are too large, or that the real one lacks, and can choose the wrong order."], "caution": "Some of these results are doubtful; see the notes after them.", "values": {"magnetic_order": "antiferromagnetic", "net_moment_μB_per_formula_unit": 0.0, "site_moments_μB": {"Gd": [7.06, -7.06], "U": [2.36, -2.36], "Te1": [0.04, -0.04], "Te2": [0.06, -0.06], "Te3": [0.06, -0.06]}, "with_spin_orbit": {"sizes_of_spin_moments_μB": {"Gd": 7.04, "U": 2.18}}, "without_it_on_the_same_k_points": {"sizes_of_spin_moments_μB": {"Gd": 7.06, "U": 2.36}}}, "structure": {"cell": {"a": 4.245, "b": 6.107, "c": 14.259}, "sites": [["Gd", "2a", 0, 0, 0], ["U", "2a", 0, 0, 0.2776], ["Te", "2b", 0, 0.5, 0.345], ["Te", "2b", 0, 0.5, 0.9346], ["Te", "4d", 0, 0.2513, 0.6424]], "relaxed_in": "r²SCAN+rVV10", "starting_structure": "a calculated one, made by putting other elements into a structure from the Materials Project or the Crystallography Open Database and relaxing it with the learned potential PET-OMat"}, "ground_state": {"method": "r²SCAN+rVV10", "program": "dft", "energy_above_hull_meV_per_atom": 0}, "notes_on_the_results": {"notes": ["By their coarse meshes of k-points, the list's energies can be several meV off.", "U spins are parallel out to 4.24 Å, and opposed in all of the U–U pairs at 6.11 Å and in all at 7.44 Å. Gd spins are parallel out to 4.24 Å, and opposed in all of the Gd–Gd pairs at 6.11 Å and in all at 7.44 Å. The spins form (011) layers 1.6 to 4.1 Å apart, two up and two down. The pairs of U spins that Te bridges at over 140° are U–Te–U at 6.11 Å (145°), all opposed.", "This is the lowest state found from ten collinear starts. The list's distances and energies, per Gd or U atom, are from rougher runs with fewer k-points, on the structure relaxed from parallel spins. With the two compared states relaxed and with the full k-points, this state lies 12.5 meV per Gd or U atom below parallel spins. The list leaves out further states, from +0.2 up.", "In its magnetic order, a distortion shifts atoms by up to 0.01 Å, which is averaged out in the structure that is given."]}}